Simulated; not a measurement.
{"formula": "SrHfRh", "space_group": "P4/nmm", "property": "plasma frequency and Fermi velocity", "method": {"name": "r²SCAN", "program": "The DFT code and BoltzTraP2 26.3.1", "known_error": "In our tests on 28 metals, its plasma frequencies missed the measured ones by 13% in the median and were mostly too high, most of all in the magnets Fe and FeSn, at 1.7 and 2.6 times the measured."}, "notes": ["BoltzTraP2 interpolated the bands from 1969 irreducible k-points. The sums over the Fermi surface are at 300 K, without spin–orbit coupling. The plasma frequency is Drude's, unscreened. All electrons are taken to have one mean free path λ, which isn't calculated. Correlations that make electrons heavier are left out."], "structure": {"origin_choice": 2, "cell": {"a": 4.51, "c": 8.114}, "sites": [["Sr", "2c", 0.25, 0.25, 0.3463], ["Hf", "2a", 0.75, 0.25, 0], ["Rh", "2c", 0.25, 0.25, 0.8287]], "relaxed_in": "r²SCAN", "starting_structure": "a calculated one from the Alexandria database"}, "values": {"plasma_frequency_eV": 2.91, "rms_fermi_velocity_1e5_m_per_s": 3.26, "resistivity_times_mean_free_path_1e-16_ohm_m2": 21.0, "lowest_plasma_frequency_eV": 1.67, "highest_plasma_frequency_eV": 3.36, "resistivity_times_mean_free_path_along_best_axis_1e-16_ohm_m2": 16.1, "resistivity_times_mean_free_path_along_worst_axis_1e-16_ohm_m2": 53.2}, "ground_state": {"method": "r²SCAN", "program": "dft", "energy_above_hull_meV_per_atom": 123, "magnetic_order": "none"}, "notes_on_the_results": {"notes": ["The plasma frequency is 3.36 eV in the ab plane and 1.67 along c, with a root mean square of 2.91. On their own k-mesh, these sums have 0.84 states per eV and atom at the Fermi level.", "The resistivity times λ is 16.1 × 10⁻¹⁶ Ω m² in the ab plane and 53.2 along c, with a harmonic mean of 21.0."]}, "run_times": {"this_property": ["r²SCAN single point with band energies, 2 runs (6 atoms, 294 k-points): 21 s (bands at 54 k-points) and 21 s (bands at 126 k-points) on 4 vCPUs (Intel Xeon).", "r²SCAN single point with band energies, 7 runs (6 atoms, 294 k-points): from 11 s (bands at 300 k-points) to 34 s (bands at 320 k-points) on 16 vCPUs, summing to 2.4 min.", "BoltzTraP2, band interpolation and Boltzmann transport, 5 runs (6 atoms, 4 bands): from 3 s (54 irreducible k-points) to 25 s (1,969 irreducible k-points) on 4 vCPUs (AMD EPYC), summing to 41 s.", "Together these used 44 vCPU-minutes."]}}